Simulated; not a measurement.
{"formula": "Li2Se2O7", "space_group": "Pnma", "property": "refractive index and optical absorption", "method": {"name": "r²SCAN by independent particles, moved to HSE06's gap, without excitons, local fields, phonons or spin–orbit coupling", "program": "dft", "known_error": "In our tests on 54 crystals with direct gaps over 1.2 eV, it missed the refractive index measured below the gap by 3% on average, while Abbe numbers were about a quarter too high, and absorption near the edge was often only half the measured."}, "notes": ["The remaining notes are on the crystal's structure and ground state.", "The gap in r²SCAN is typically 20 to 30% too narrow, by our tests."], "caution": "The crystal's structure or ground state is in some doubt; see the notes after the results.", "values": {"refractive_index_at_long_wavelengths": 1.67, "electronic_permittivity": 2.8, "refractive_index_at_589_nm": 1.69, "refractive_index_at_589_nm_by_polarisation": {"along a": 1.69, "along b": 1.7, "along c": 1.69}, "birefringence_at_long_wavelengths": 0.012, "birefringence_at_589_nm": 0.011, "abbe_number": 46, "onset_of_direct_absorption_at_1_per_μm_eV": 6.0, "onset_above_band_gap_eV": 0.71, "onset_of_direct_absorption_at_10_per_μm_eV": 6.37, "direct_absorption_at_589_nm_per_μm": 0, "efficiency_of_an_ideal_solar_cell_0.5_μm_thick_by_direct_absorption_percent": 0.0}, "structure": {"cell": {"a": 13.834, "b": 8.413, "c": 5.071}, "sites": [["Li", "8d", 0.1006, 0.0679, 0.0893], ["Se", "4c", 0.2801, 0.25, 0.7596], ["Se", "4c", 0.4965, 0.25, 0.8934], ["O", "4c", 0.0605, 0.25, 0.3393], ["O", "4c", 0.1852, 0.25, 0.9462], ["O", "4c", 0.3761, 0.25, 0.0108], ["O", "8d", 0.0076, 0.0882, 0.7788], ["O", "8d", 0.2054, 0.588, 0.0955]], "relaxed_in": "r²SCAN", "starting_structure": "a calculated one from the Materials Project"}, "ground_state": {"method": "r²SCAN", "program": "dft", "energy_above_hull_meV_per_atom": 17, "magnetic_order": "none"}, "notes_on_the_results": {"notes": ["Every transition is moved up by 1.35 eV, which makes the least direct gap 5.29 eV, as in HSE06. That is also its band gap.", "The transition across r²SCAN's least direct gap, at Γ, is forbidden or nearly so: its Kane energy 2|p|²/m is under 0.01 eV. The first transition at that point whose mean Kane energy is 1 eV or more lies 1.00 eV higher.", "Direct absorption that is under 1 per μm, but can still matter in a thick piece, begins at the least direct gap of 5.29 eV.", "Some polarisation reaches 1 per μm at 5.95 eV, and at 6.15 eV all of them do, a spread of 0.19 eV. By axis, it is first reached at 6.15 eV along a, 5.95 eV along b and 5.96 eV along c.", "Up to 12 eV, the mean ε₂, smoothed by 0.1 eV, has peaks of 2.9 at 7.0 eV, 2.4 at 9.2 eV, 2.8 at 10.4 eV and 3.6 at 11.8 eV.", "The onsets share the error of HSE06's gap. In our tests on crystals other than halides to which it gave 4 to 6 eV, HSE06 missed 14 measured band gaps by 0.4 eV on average, nearly always too narrow, and 28 edges of absorption by as much, either way.", "The remaining notes are on the crystal's structure and ground state.", "Learned potentials relaxed some other structures of this formula and put them higher, and DFT didn't calculate them, so one may still be lower."]}, "run_times": {"this_property": ["HSE06 single point with band energies (44 atoms, 18 k-points, bands at 7 k-points): 43 s on 32 vCPUs (AMD EPYC).", "r²SCAN single point with independent-particle optics (44 atoms, 30 k-points, 288 bands, k·p interpolation between the k-points): 3.5 min on 4 vCPUs (AMD EPYC).", "r²SCAN single point with independent-particle optics (44 atoms, 30 k-points, 1 k-point for the optics, 74 empty bands): 22 s on 16 vCPUs (AMD EPYC).", "Together these used 43 vCPU-minutes."]}}